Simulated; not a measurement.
{"molecule": "SnHCl2", "what": "The cross section and rate for the ionisation of dichlorohydridotin by electrons, with its polarisability, in the gas", "formula": "HCl2Sn", "about": "Each species is calculated as one molecule in vacuum, in its lowest form found. Molecules are chosen to fill series, and some have never been made.", "series": ["The ions of MHCl2, in the gas", "The ions of SnCl2X, in the gas", "The ions of SnHX2, in the gas", "The ions of SnHₙCl2, in the gas", "The ions of SnH₃₋ₙClₙ, in the gas", "The ions of SnHClₙ, in the gas"], "method": {"structure": "The lowest form found of the neutral, a doublet, from starts that the learned potential OrbMol-v2 proposed. It was relaxed in ωB97X-D3(BJ), in PySCF.", "cross_section": "The binary-encounter-Bethe (BEB) model of Kim and Rudd (Phys. Rev. A 50, 3954), a formula with no fitted constant, on the binding and kinetic energies of Hartree–Fock orbitals from PySCF 2.15.1. Those are in def2-TZVP. The level with the largest share (93%) of the orbital that ωB97X-D3(BJ)'s ion lacks is moved to ωB97M-V's vertical ionisation energy, as is any that lies above that, and the others keep Hartree–Fock's energies, which are often too deep. The rates depend strongly on those levels, so they're rougher than the peak. It's the total over all the ions that a collision gives, but leaves out excitation followed by autoionisation. Orbitals of like energies are listed together. Atoms beyond Ne have that basis uncontracted, and SBKJC core potentials, after Huo and Kim (Chem. Phys. Lett. 319, 576). Ionisation from those cores is left out.", "on_G₀W₀'s_levels": "The same sum, on ωB97X-D3(BJ)'s orbitals in that basis, with their binding energies from PySCF's G₀W₀ (density-fitted, by analytic continuation), and with no level moved. Each estimates a band of the photoelectron spectrum, without spin–orbit coupling, though beyond about 20 eV a real band often breaks up into satellites. Levels that DFT puts deeper than 40 eV only keep DFT's energies, and are marked so. A level's make-up is Löwdin's, in the free atoms' orbitals. Each spin has levels of its own, which only roughly stand for the ion's multiplets.", "dipole_and_polarisability": "ωB97M-V without its VV10 term, in PySCF, with all electrons in x2c-TZVPPall and diffuse functions. The polarisability is the electronic part alone, from the dipole in small static fields."}, "checks_against_measurements": ["On 13 measured peak cross sections of main-group molecules (etchants, CO2 and halides of Si, Ga, Ge and Sn), BEB on Hartree–Fock's levels is off by a mean of 1.54 Å² (20.6%), and it misses the limits that were set beforehand (20% in values, 50% in their differences, and 85% of those with the right sign). Its mean signed error is -9.8%, and its largest is 3.71 Å². Its differences between related molecules are 38% off, and 10 of the 11 that are clearly not zero have the right sign. On those 13, BEB on G₀W₀'s levels is off by 22.7%, and misses the limits too. On 7 more (alcohols, oxides of nitrogen and C2H2), which are too few to judge, the two are off by 12.5% and 20.6%, or 16.1% and 19.5% with a rough value for SiMe4.", "The rates, and the cross sections away from the peak, aren't checked.", "On 240 measured photoelectron bands up to 20 eV, of 50 small closed-shell molecules with no metal (matched in order), G₀W₀ is off by a mean of 0.24 eV (1.6%) and at most 1.0 eV, which passes the limit of 3% that was set beforehand. On 58 measured first bands of closed shells, many with heavy atoms, G₀W₀ is off by a mean of 0.15 eV (1.3%) and at most 0.5 eV, which passes the limit of 3% that was set beforehand. Radicals' aren't checked.", "On 16 measured polarisabilities (of hydrides, halides, three metallocenes and OsO4), ωB97M-V is off by a mean of 0.31 Å³ (3.6%), which passes the limit of 6% that was set beforehand, as do its trends. It had no case like this one, so this counts as unchecked."], "vertical_ionisation_energy_eV": {"ωB97M-V": 9.21, "PBE0-D3(BJ)": 9.18, "r²SCAN-D4": 9.18, "B2GP-PLYP-D3(BJ)": 9.18, "CCSD(T)": 9.17}, "Hartree–Fock_orbitals_[binding_eV,kinetic_eV,electrons]": [[9.9, 15.7, 1, "moved to the ionisation energy"], [12.2, 20.5, 1], [12.5, 23.0, 4], [12.8, 21.9, 2], [13.4, 20.0, 1], [13.7, 17.5, 1], [13.8, 21.1, 1], [14.2, 21.3, 1], [14.4, 16.6, 1], [17.5, 13.1, 1], [18.6, 11.9, 1], [29.2, 14.2, 3], [29.7, 13.5, 1]], "BEB_cross_section_Å²": {"10 eV": 0.0922, "12 eV": 0.329, "15 eV": 1.65, "20 eV": 4.38, "30 eV": 7.76, "50 eV": 10.1, "70 eV": 10.4, "100 eV": 9.75, "200 eV": 7.34, "500 eV": 4.12, "1000 eV": 2.45}, "its_peak": {"eV": 64, "Å²": 10.4}, "BEB_rate_coefficient_for_Maxwellian_electrons_m³_per_s": {"kT = 2 eV": {"value": 2.6e-16, "with_the_methods'_highest_and_lowest_ionisation_energies": [2.6e-16, 2.7e-16]}, "kT = 3 eV": {"value": 2.2e-15, "with_the_methods'_highest_and_lowest_ionisation_energies": [2.2e-15, 2.3e-15]}, "kT = 5 eV": {"value": 1.5e-14, "with_the_methods'_highest_and_lowest_ionisation_energies": [1.5e-14, 1.5e-14]}, "kT = 10 eV": {"value": 7.8e-14, "with_the_methods'_highest_and_lowest_ionisation_energies": [7.8e-14, 7.8e-14]}}, "on_G₀W₀'s_levels": {"G₀W₀_levels_[binding_eV,kinetic_eV,electrons,make-up]": [[9.4, 16.4, 1, "37% Sn 5p, 30% Cl 3p"], [11.8, 22.9, 5, "93% Cl 3p"], [12.0, 23.1, 1, "99% Cl 3p"], [12.2, 20.6, 1, "90% Cl 3p"], [12.6, 19.8, 1, "84% Cl 3p"], [13.1, 16.9, 1, "55% Cl 3p, 23% Sn 5p"], [13.1, 21.2, 1, "85% Cl 3p"], [13.4, 21.4, 1, "85% Cl 3p"], [13.5, 16.6, 1, "47% Cl 3p, 26% H 1s"], [16.6, 12.7, 1, "41% Sn 5s, 32% Cl 3p"], [17.2, 12.0, 1, "47% Sn 5s, 26% Cl 3p"], [24.8, 14.3, 3, "88% Cl 3s"], [25.2, 13.4, 1, "84% Cl 3s"]], "BEB_cross_section_Å²": {"10 eV": 0.0595, "12 eV": 0.339, "15 eV": 2.13, "20 eV": 5.13, "30 eV": 8.81, "50 eV": 11.3, "70 eV": 11.4, "100 eV": 10.7, "200 eV": 7.96, "500 eV": 4.44, "1000 eV": 2.63}, "its_peak": {"eV": 62, "Å²": 11.5}, "BEB_rate_coefficient_for_Maxwellian_electrons_m³_per_s": {"kT = 2 eV": 3.1e-16, "kT = 3 eV": 2.7e-15, "kT = 5 eV": 1.8e-14, "kT = 10 eV": 8.9e-14}, "agreement": "Its first level, at 9.44 eV, is 2% above ωB97M-V's vertical ionisation energy. Its peak is 10% above that on Hartree–Fock's levels, and its rate at kT = 3 eV is 19% above theirs."}, "in_ωB97M-V": {"dipole_moment_D": 2.6, "mean_polarisability_Å³": 10.5}, "atoms_in_ωB97X-D3(BJ)_Å": "Sn 0.000 0.000 0.000; H -1.070 0.944 0.969; Cl 0.120 1.036 -2.074; Cl 2.117 0.214 0.930", "run_times": ["ωB97X-D3(BJ) relaxations of a neutral species, with its vibrations, and its single points in four functionals and with spin–orbit coupling, and its ions at that structure, its Hartree–Fock orbitals and its dipole in small fields, in PySCF (4 atoms): 207 s on 4 vCPUs (AMD EPYC).", "ωB97X-D3(BJ) single points of a neutral and its cation, with the neutral's Hartree–Fock orbitals and G0W0 levels, in PySCF (4 atoms): 50 s on 4 vCPUs (Intel Xeon)."]}